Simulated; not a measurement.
{"formula": "Ni2NbSb", "space_group": "P6_3/mmc", "property": "Mössbauer parameters", "of": {"nucleus": "121Sb"}, "method": {"name": "r²SCAN", "program": "dft", "known_error": "In our tests its isomer shifts missed 16 measured ones by 0.5 mm/s on average, and its quadrupole couplings missed 83 measured ones of various elements, three of them Sb's, by 10% in the median."}, "notes": ["The parameters are for atoms at rest. Velocities are for the γ ray of 37.13 keV. The coupling is eQVzz, for the ground level's tabulated quadrupole moment Q of −543 mb (Stone, IAEA, INDC(NDS)-0833, 2021).", "The isomer shift is against InSb, from the density at the nucleus by a straight line that is fitted to the measured shifts of 16 sites. In our tests that line put InSb itself at +0.47 mm/s, and not at zero. How well it ranks similar crystals hasn't been tested.", "Spin–orbit coupling is left out, which can move the gradients at and beside Sb. In our tests it moved some heavy elements' by next to nothing, and Bi's in Bi₂Se₃ by over half."], "structure": {"cell": {"a": 4.142, "c": 8.021}, "sites": [["Ni", "4f", "1/3", "2/3", 0.5997], ["Nb", "2c", "1/3", "2/3", 0.25], ["Sb", "2a", 0, 0, 0]], "relaxed_in": "r²SCAN", "starting_structure": "a calculated one from the Alexandria database"}, "values": {"sites": {"Sb": {"isomer_shift_mm_per_s": 3.33, "quadrupole_coupling_mm_per_s": -0.14, "Vzz_1e21_V_per_m2": 0.33, "asymmetry": 0, "Vzz_axis": "along c"}}}, "ground_state": {"method": "r²SCAN", "program": "dft", "energy_above_hull_meV_per_atom": 86, "magnetic_order": "none"}, "notes_on_the_results": {"notes": ["By Löwdin's projections, Sb's valence shell holds 1.48 s and 3.73 p electrons, of which the p orbital along the axis of Vzz holds 1.25 electrons, and the two across it 1.24 each on average. These counts move charge from anions to cations, so they compare only between sites with like neighbours, and to about 0.03 electron. In our tests an imbalance of under 0.2 electron followed the gradient poorly. In a few test crystals an s electron was worth about −19 mm/s of shift, and a p electron +1."]}, "run_times": {"this_property": ["r²SCAN single point with electric field gradients (8 atoms, 4,000 k-points): 19 s on 16 vCPUs (Intel Xeon).", "r²SCAN single point with electric field gradients (8 atoms, 1,800 k-points): 23 s on 4 vCPUs (AMD EPYC).", "r²SCAN single point (8 atoms, 864 k-points): 20 s on 4 vCPUs (AMD EPYC).", "Together these used 7.9 vCPU-minutes."]}}